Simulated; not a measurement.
{"formula": "BiInO2", "space_group": "R-3m", "property": "band gap", "method": {"name": "HSE06, without phonons or spin–orbit coupling, but for the values that name the coupling", "program": "dft", "known_error": "In our tests HSE06 closed several narrow gaps, of up to 0.3 eV, and an optical one of 0.75 eV. A zero can also be false where the real crystal has a lower symmetry."}, "notes": ["The calculation keeps the crystal's symmetry, so it could miss a gap that needs orbitals or charges to order, or atoms to pair."], "structure": {"cell": {"a": 3.351, "c": 20.722}, "sites": [["Bi", "3a", 0, 0, 0], ["In", "3b", 0, 0, 0.5], ["O", "6c", 0, 0, 0.1148]], "relaxed_in": "r²SCAN", "starting_structure": "a calculated one from the Alexandria database"}, "values": {"band_gap_eV": 0.0, "band_gap_with_spin_orbit_eV": 0.0}, "ground_state": {"method": "r²SCAN", "program": "dft", "energy_above_hull_meV_per_atom": 67, "band_gap_eV": 0.0, "band_gap_with_spin_orbit_eV": 0.0, "magnetic_order": "none"}, "notes_on_the_results": {"notes": ["When HSE06 is made self-consistent with spin–orbit coupling, there is still no gap.", "The remaining notes are on the crystal's structure and ground state.", "Spin–orbit coupling takes the ground state's density of states at the Fermi level from 0.13 to 0.17 per eV per atom."]}, "run_times": {"this_property": ["HSE06 single point with band energies (4 atoms, 256 k-points, bands at 5 k-points): 12 s on 16 vCPUs (AMD EPYC).", "r²SCAN+SOC single point with band energies (4 atoms, 400 k-points, with a search for the band edges over many further k-points): 7 s on 16 vCPUs (AMD EPYC).", "HSE06+SOC single point with band energies (4 atoms, 256 k-points, bands at 4 k-points): 75 s on 16 vCPUs (AMD EPYC).", "Together these used 25 vCPU-minutes."]}}